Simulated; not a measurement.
{"material": "amorphous Al₀.₇Nd₀.₃O₁.₅ on monolayer WS₂", "family": "amorphous insulators on monolayer channels", "design": {"channel": "WS2", "host": "Al", "guest": "Nd", "share": 0.3, "nitrogen": 0}, "what": "one periodic stack of amorphous Al₀.₇Nd₀.₃O₁.₅ and monolayer WS₂, with two interfaces", "formula": "Al35Nd15W12H8O79S24", "method": "A stack is periodic, with one perfect trigonal prismatic sheet of 12 formula units between the two faces of a film of the insulator. The film was melted and quenched alone by the learned potential PET-MAD, with every mass set to 25 u, and four hydrogens on each face, which extra anions balance (two H₂O in an oxide). Restraints kept it within 21 Å, the anions apart, and each hydrogen on an anion near its face. That potential, with D3's dispersion, laid the sheet on the film and set the stack's height. Then r²SCAN+rVV10 relaxed its atoms for up to about eight steps at Γ, and r²SCAN at one other k-point lined up the sheet and the film's middle by the potentials at their atoms. The insulator's edges are medians over 6 cells of the glass alone, which PET-MAD quenched and r²SCAN relaxed. They are from PBE0 with 1/ε∞ of exact exchange, in one snapshot of PET-MAD's zero-point and 300 K vibrations. The sheet is cut from the 2H crystal, as r²SCAN+rVV10 relaxes that. Its edges are the free sheet's in HSE06, each moved as spin–orbit coupling moves r²SCAN's. The code is our DFT code, but for the crystal, the spin–orbit shifts and the glass's ε∞, which are VASP's.", "check_against_measurements": {"summary": "This method failed its check, against 20 barriers for holes by photoemission on MoS₂ and WS₂ of one or more layers. A change of insulator was 1.31 eV off (root mean square), where 0.5 was allowed and predicting no change gives 1.28. The values were 1.0 eV off, and the worst, one each of TiO₂ and ZnO, 2.5 eV. Three changes of channel on silica were 0.95 eV off, against 0.57. Six conduction edges by internal photoemission were from 0.4 eV too low to 1.4 eV too high. These figures are from before hydrogen was tethered to the anions in the melt. The channel's gap, which the barrier for electrons subtracts, is unchecked, as are the density, the permittivity and the bonds.", "properties": {}}, "known_limit": "Where our DFT code holds a lanthanide's 4f shell in the core, it uses pslibrary's PAW files with an added f projector. That projector was set by agreement with VASP, so a repeat in VASP isn't wholly independent.", "caveats": ["The barriers rest on the dipoles of the film's faces, which the potential and the assumed amount of hydrogen set, and the standard errors leave that out. The potential feels no long-range field, and nothing keeps a film unpolarised. So a stack's barriers are for the film's middle, between faces whose own can differ by 2 eV. An insulator that is grown on a sheet may meet it quite differently, and its screening of the sheet's gap isn't included.", "A stack has a gap if r²SCAN gives it over 0.3 eV at its one k-point. The others are averaged in, and the mean is unsound if they are the majority.", "The learned potential treated Nd as La. DFT has Nd with its 4f shell in the core, so the edges leave out any 4f levels.", "By our own rule, a cell is partly crystallised if its cations' strongest Bragg peak is over half a perfect crystal's. Glassy ones have 0.15 to 0.4 of it, and some lie between.", "The hybrid's gaps of these glasses can miss those of real films by about 2 eV either way. Silica's is 9.9 eV against a measured 8.9 (Afanas'ev and Stesmans, 2000).", "The quick quench leaves defects in some films, such as molecules of water, or silicon with under four anions."], "against_photoemission": "This very pair wasn't compared. In the check's Al₂O₃ on monolayer WS₂, the barrier for holes is 0.32 eV above one group's measured value. This design may miss by another amount.", "this_stack": {"electron_barrier_ev": 3.134, "hole_barrier_ev": 1.111, "r2scan_gap_at_one_k_point_ev": 1.589}, "mean_of_all_stacks": {"electron_barrier_ev": 2.487, "hole_barrier_ev": 1.757, "percent_with_a_gap": 100.0}, "partly_crystallised": false, "strongest_bragg_peak_of_the_cations": 0.213, "closest_pair_across_without_hydrogen": {"atoms": "S–O", "angstrom": 2.98}, "hydrogens_on_no_anion": 0, "oxygens_with_two_or_more_hydrogens": 0, "quench_ps": 14.4, "structure_from_learned_potential": {"lattice_angstrom": [[10.97, 0.0, 0.0], [-5.485, 9.5, 0.0], [0.0, 0.0, 25.947]], "sites_fractional": [["W", 0.1847, 0.6883, 0.0599], ["S", 0.8518, 0.3574, 0.0021], ["S", 0.8532, 0.3566, 0.121], ["W", 0.3519, 0.0218, 0.0609], ["S", 0.0174, 0.6885, 0.0001], ["S", 0.0192, 0.6896, 0.1202], ["W", 0.1847, 0.1893, 0.0599], ["S", 0.8504, 0.8557, 0.0007], ["S", 0.8516, 0.8553, 0.1207], ["W", 0.3508, 0.5221, 0.0588], ["S", 0.0177, 0.1883, 0.9998], ["S", 0.0185, 0.1894, 0.12], ["W", 0.518, 0.8556, 0.0598], ["S", 0.1834, 0.5219, 0.9988], ["S", 0.1856, 0.5218, 0.1193], ["W", 0.5187, 0.3568, 0.0608], ["S", 0.1867, 0.0229, 0.0003], ["S", 0.1846, 0.0232, 0.12], ["W", 0.6842, 0.6883, 0.0602], ["S", 0.3521, 0.3545, 0.9992], ["S", 0.3507, 0.357, 0.1199], ["W", 0.8515, 0.0225, 0.0606], ["S", 0.5186, 0.6895, 0.9988], ["S", 0.5162, 0.6878, 0.1196], ["W", 0.6846, 0.1888, 0.0616], ["S", 0.3511, 0.8562, 0.0002], ["S", 0.3517, 0.8544, 0.1203], ["W", 0.8506, 0.5234, 0.0611], ["S", 0.5181, 0.19, 0.0014], ["S", 0.5172, 0.1893, 0.1214], ["W", 0.018, 0.8555, 0.0602], ["S", 0.6849, 0.5218, 0.0003], ["S", 0.684, 0.5231, 0.1212], ["W", 0.0191, 0.3554, 0.0599], ["S", 0.6855, 0.0242, 0.0004], ["S", 0.6839, 0.0213, 0.1209], ["O", 0.6334, 0.0193, 0.6489], ["O", 0.0669, 0.4537, 0.4889], ["Nd", 0.3416, 0.1611, 0.8789], ["O", 0.0449, 0.2103, 0.367], ["O", 0.8692, 0.9801, 0.2622], ["O", 0.7931, 0.5017, 0.546], ["O", 0.832, 0.4526, 0.8715], ["Al", 0.8865, 0.0606, 0.7032], ["Al", 0.4039, 0.9151, 0.8429], ["O", 0.0193, 0.9085, 0.8951], ["Nd", 0.8937, 0.5065, 0.4599], ["O", 0.2758, 0.5098, 0.4072], ["O", 0.5839, 0.9695, 0.4456], ["O", 0.3681, 0.6952, 0.4924], ["Al", 0.9277, 0.4947, 0.3172], ["O", 0.0717, 0.0161, 0.5632], ["Al", 0.6969, 0.4813, 0.8486], ["Al", 0.0667, 0.093, 0.7916], ["O", 0.1811, 0.798, 0.7258], ["O", 0.5493, 0.3501, 0.8845], ["O", 0.5598, 0.714, 0.4153], ["Al", 0.8945, 0.9285, 0.5854], ["O", 0.5072, 0.4737, 0.4637], ["O", 0.0369, 0.2855, 0.2376], ["Al", 0.4535, 0.3547, 0.5188], ["O", 0.4959, 0.1213, 0.3382], ["O", 0.3387, 0.3347, 0.3736], ["O", 0.1481, 0.4082, 0.7649], ["Nd", 0.6449, 0.7026, 0.4958], ["Al", 0.6929, 0.3189, 0.5555], ["Al", 0.7414, 0.1998, 0.6623], ["Al", 0.1616, 0.4527, 0.2626], ["O", 0.7561, 0.259, 0.5027], ["Al", 0.2158, 0.5859, 0.4556], ["Al", 0.1411, 0.8194, 0.4705], ["Al", 0.436, 0.4059, 0.3138], ["O", 0.7524, 0.6648, 0.8486], ["O", 0.0444, 0.7107, 0.828], ["O", 0.7802, 0.2861, 0.6044], ["Al", 0.4507, 0.5198, 0.4067], ["Nd", 0.7106, 0.2275, 0.8989], ["Al", 0.7527, 0.6156, 0.3712], ["Al", 0.6445, 0.8906, 0.3966], ["O", 0.1876, 0.8644, 0.2212], ["O", 0.3412, 0.4025, 0.6684], ["O", 0.9524, 0.2953, 0.8928], ["Al", 0.9439, 0.8748, 0.4005], ["Nd", 0.447, 0.9581, 0.7158], ["O", 0.6481, 0.2275, 0.7113], ["Nd", 0.1805, 0.1743, 0.6484], ["O", 0.4548, 0.5044, 0.7747], ["O", 0.0128, 0.1556, 0.4794], ["Nd", 0.0657, 0.5037, 0.8413], ["O", 0.7813, 0.3371, 0.2912], ["O", 0.5718, 0.7422, 0.608], ["O", 0.5053, 0.3328, 0.2743], ["Al", 0.6395, 0.6245, 0.6086], ["Nd", 0.5108, 0.6812, 0.8342], ["O", 0.0303, 0.7183, 0.5185], ["O", 0.0585, 0.1186, 0.7259], ["O", 0.1049, 0.9671, 0.3615], ["O", 0.4721, 0.0513, 0.8882], ["O", 0.3232, 0.8319, 0.3035], ["O", 0.1572, 0.3288, 0.5888], ["Nd", 0.9551, 0.2617, 0.5485], ["Al", 0.6236, 0.9199, 0.5943], ["O", 0.6584, 0.4031, 0.7869], ["Al", 0.4861, 0.9694, 0.311], ["O", 0.1179, 0.5326, 0.6709], ["O", 0.2918, 0.4335, 0.2966], ["O", 0.8372, 0.515, 0.37], ["O", 0.3065, 0.9766, 0.8071], ["Al", 0.7432, 0.3113, 0.769], ["O", 0.5132, 0.2544, 0.5544], ["Al", 0.2812, 0.3989, 0.7976], ["O", 0.9081, 0.2334, 0.6873], ["Al", 0.1935, 0.7303, 0.2599], ["Nd", 0.3139, 0.5493, 0.6175], ["O", 0.2938, 0.2098, 0.4956], ["Nd", 0.334, 0.9899, 0.5851], ["O", 0.7136, 0.1712, 0.8104], ["Al", 0.9243, 0.6641, 0.5728], ["O", 0.8156, 0.202, 0.4069], ["O", 0.7771, 0.9712, 0.5543], ["Nd", 0.344, 0.1288, 0.4069], ["O", 0.8191, 0.6989, 0.4342], ["O", 0.0191, 0.6577, 0.286], ["Nd", 0.5244, 0.391, 0.7122], ["Al", 0.936, 0.783, 0.8458], ["O", 0.9443, 0.1154, 0.8251], ["Al", 0.0315, 0.4013, 0.7183], ["O", 0.1369, 0.685, 0.4317], ["Nd", 0.8546, 0.1649, 0.306], ["O", 0.3514, 0.0987, 0.6598], ["O", 0.3193, 0.752, 0.8773], ["O", 0.7485, 0.9754, 0.7456], ["O", 0.0237, 0.9133, 0.7942], ["Al", 0.1916, 0.3773, 0.3587], ["Al", 0.4423, 0.8777, 0.4908], ["Al", 0.1164, 0.0853, 0.5004], ["O", 0.0592, 0.4342, 0.3211], ["O", 0.2409, 0.2216, 0.8101], ["O", 0.573, 0.536, 0.3534], ["Al", 0.1466, 0.7067, 0.6672], ["O", 0.9215, 0.4269, 0.7601], ["O", 0.559, 0.2303, 0.4361], ["O", 0.6703, 0.5527, 0.6608], ["O", 0.8318, 0.957, 0.4096], ["Al", 0.7689, 0.0451, 0.807], ["O", 0.323, 0.8065, 0.6416], ["O", 0.0773, 0.9411, 0.4567], ["O", 0.5794, 0.0876, 0.2541], ["O", 0.5084, 0.9411, 0.5525], ["O", 0.4745, 0.8586, 0.7935], ["Al", 0.5951, 0.2475, 0.2898], ["O", 0.2108, 0.6014, 0.2289], ["Al", 0.1408, 0.8468, 0.7833], ["Al", 0.9349, 0.1438, 0.4206], ["O", 0.8477, 0.7761, 0.3406], ["O", 0.6898, 0.9338, 0.8637], ["O", 0.6242, 0.9489, 0.3363], ["O", 0.2935, 0.4957, 0.8534], ["Nd", 0.0278, 0.8896, 0.284], ["O", 0.3188, 0.9361, 0.484], ["O", 0.0366, 0.7248, 0.6243], ["O", 0.9109, 0.997, 0.6455], ["O", 0.5148, 0.5102, 0.5607], ["Al", 0.6687, 0.1634, 0.446], ["O", 0.8102, 0.7418, 0.5758], ["H", 0.1476, 0.8319, 0.1877], ["H", 0.7798, 0.8981, 0.271], ["H", 0.5644, 0.0657, 0.2179], ["H", 0.0375, 0.2498, 0.204], ["H", 0.9794, 0.8903, 0.9292], ["H", 0.3116, 0.7619, 0.9139], ["H", 0.7677, 0.9434, 0.8841], ["H", 0.9676, 0.2262, 0.8733]]}, "structure_after_r2scan": {"lattice_angstrom": [[10.97, 0.0, 0.0], [-5.485, 9.5, 0.0], [0.0, 0.0, 25.947]], "sites_fractional": [["W", 0.2074, 0.716, 0.0568], ["S", 0.8745, 0.3854, 0.9976], ["S", 0.8757, 0.3847, 0.1181], ["W", 0.3745, 0.0499, 0.0576], ["S", 0.04, 0.7164, 0.9964], ["S", 0.0408, 0.7171, 0.1169], ["W", 0.2083, 0.2175, 0.0569], ["S", 0.8724, 0.884, 0.9976], ["S", 0.8748, 0.8838, 0.1177], ["W", 0.3735, 0.5504, 0.0562], ["S", 0.0415, 0.2172, 0.9963], ["S", 0.0421, 0.218, 0.1173], ["W", 0.5408, 0.8836, 0.057], ["S", 0.2067, 0.5499, 0.9954], ["S", 0.2081, 0.55, 0.117], ["W", 0.5414, 0.3848, 0.0576], ["S", 0.2097, 0.0516, 0.9963], ["S", 0.2074, 0.0506, 0.1175], ["W", 0.7066, 0.7164, 0.0573], ["S", 0.3751, 0.3834, 0.9961], ["S", 0.3739, 0.3849, 0.1175], ["W", 0.8749, 0.0516, 0.0575], ["S", 0.5411, 0.7176, 0.9962], ["S", 0.5394, 0.7162, 0.1174], ["W", 0.7078, 0.2176, 0.0581], ["S", 0.3743, 0.8838, 0.9968], ["S", 0.3742, 0.8826, 0.1178], ["W", 0.8731, 0.5507, 0.0575], ["S", 0.5407, 0.2177, 0.9978], ["S", 0.5407, 0.2173, 0.1184], ["W", 0.0413, 0.8841, 0.0566], ["S", 0.7071, 0.5504, 0.9965], ["S", 0.7072, 0.5509, 0.1183], ["W", 0.0418, 0.3841, 0.0567], ["S", 0.7082, 0.0515, 0.9969], ["S", 0.7074, 0.0501, 0.118], ["O", 0.624, 0.0075, 0.652], ["O", 0.057, 0.4398, 0.491], ["Nd", 0.3585, 0.1683, 0.8702], ["O", 0.0331, 0.1936, 0.3696], ["O", 0.8637, 0.9657, 0.2691], ["O", 0.7783, 0.4898, 0.5458], ["O", 0.8401, 0.4664, 0.8665], ["Al", 0.8889, 0.0552, 0.7058], ["Al", 0.4041, 0.9173, 0.8383], ["O", 0.0256, 0.8907, 0.896], ["Nd", 0.8883, 0.4983, 0.464], ["O", 0.2649, 0.4957, 0.4097], ["O", 0.5739, 0.9573, 0.4476], ["O", 0.3581, 0.6834, 0.4958], ["Al", 0.9122, 0.4756, 0.3222], ["O", 0.0681, 0.0055, 0.5664], ["Al", 0.6999, 0.4871, 0.8444], ["Al", 0.0747, 0.106, 0.7923], ["O", 0.1817, 0.8008, 0.7229], ["O", 0.5638, 0.3568, 0.8848], ["O", 0.55, 0.7006, 0.4183], ["Al", 0.8893, 0.9193, 0.5889], ["O", 0.4978, 0.4604, 0.4652], ["O", 0.0163, 0.2651, 0.2427], ["Al", 0.4458, 0.3422, 0.5197], ["O", 0.4721, 0.0949, 0.3421], ["O", 0.3252, 0.3166, 0.377], ["O", 0.145, 0.4104, 0.7661], ["Nd", 0.6347, 0.6833, 0.498], ["Al", 0.6859, 0.3072, 0.5555], ["Al", 0.736, 0.1891, 0.6628], ["Al", 0.1442, 0.433, 0.2661], ["O", 0.7515, 0.2539, 0.5016], ["Al", 0.2063, 0.5729, 0.4585], ["Al", 0.1309, 0.8057, 0.4736], ["Al", 0.4219, 0.3875, 0.3171], ["O", 0.7517, 0.6707, 0.8424], ["O", 0.0416, 0.7129, 0.8206], ["O", 0.773, 0.2702, 0.6035], ["Al", 0.4401, 0.5084, 0.4092], ["Nd", 0.7208, 0.2445, 0.8944], ["Al", 0.7386, 0.5966, 0.3763], ["Al", 0.6358, 0.8769, 0.3999], ["O", 0.1783, 0.8527, 0.2282], ["O", 0.3384, 0.3927, 0.6665], ["O", 0.9661, 0.3187, 0.8933], ["Al", 0.9328, 0.8585, 0.4039], ["Nd", 0.4315, 0.962, 0.7113], ["O", 0.643, 0.2226, 0.7107], ["Nd", 0.1737, 0.1679, 0.6476], ["O", 0.4605, 0.5041, 0.7657], ["O", 0.0021, 0.1407, 0.4822], ["Nd", 0.0738, 0.5183, 0.8356], ["O", 0.7648, 0.3158, 0.2972], ["O", 0.5585, 0.7305, 0.6073], ["O", 0.4881, 0.3096, 0.2781], ["Al", 0.6284, 0.6142, 0.6094], ["Nd", 0.5373, 0.7004, 0.8154], ["O", 0.019, 0.7028, 0.5211], ["O", 0.0656, 0.1315, 0.7266], ["O", 0.095, 0.9505, 0.3647], ["O", 0.4832, 0.0565, 0.8829], ["O", 0.317, 0.8014, 0.3056], ["O", 0.1445, 0.3152, 0.5889], ["Nd", 0.9442, 0.2489, 0.5477], ["Al", 0.6145, 0.9114, 0.5961], ["O", 0.6498, 0.3947, 0.7852], ["Al", 0.4733, 0.9477, 0.3151], ["O", 0.1253, 0.5309, 0.6704], ["O", 0.2768, 0.4145, 0.2991], ["O", 0.8251, 0.4973, 0.3756], ["O", 0.312, 0.9878, 0.802], ["Al", 0.7447, 0.3129, 0.7668], ["O", 0.5052, 0.2413, 0.5557], ["Al", 0.2919, 0.4146, 0.7942], ["O", 0.9018, 0.2252, 0.6891], ["Al", 0.1791, 0.7099, 0.264], ["Nd", 0.3038, 0.5336, 0.6159], ["O", 0.2855, 0.1955, 0.4973], ["Nd", 0.3368, 0.9942, 0.5828], ["O", 0.7293, 0.1809, 0.8102], ["Al", 0.9089, 0.6498, 0.5746], ["O", 0.804, 0.1839, 0.4072], ["O", 0.7762, 0.972, 0.5603], ["Nd", 0.3282, 0.1146, 0.4106], ["O", 0.8074, 0.6825, 0.439], ["O", 0.0049, 0.6394, 0.2904], ["Nd", 0.5184, 0.3766, 0.7081], ["Al", 0.938, 0.7854, 0.8418], ["O", 0.9546, 0.1206, 0.8307], ["Al", 0.0306, 0.3981, 0.7172], ["O", 0.1265, 0.6716, 0.4347], ["Nd", 0.8434, 0.1499, 0.3118], ["O", 0.3492, 0.104, 0.6601], ["O", 0.2892, 0.7605, 0.8725], ["O", 0.7614, 0.9662, 0.7519], ["O", 0.0306, 0.9254, 0.7934], ["Al", 0.1793, 0.361, 0.362], ["Al", 0.4338, 0.8664, 0.4931], ["Al", 0.1075, 0.0727, 0.5032], ["O", 0.044, 0.416, 0.3248], ["O", 0.2495, 0.2369, 0.8102], ["O", 0.5599, 0.5193, 0.356], ["Al", 0.1426, 0.7024, 0.6653], ["O", 0.9217, 0.4323, 0.7565], ["O", 0.5456, 0.2158, 0.4382], ["O", 0.6673, 0.5407, 0.6588], ["O", 0.8218, 0.9412, 0.4132], ["Al", 0.7821, 0.0526, 0.8099], ["O", 0.3151, 0.8117, 0.638], ["O", 0.0686, 0.9284, 0.4597], ["O", 0.5659, 0.0686, 0.2585], ["O", 0.5054, 0.9392, 0.5533], ["O", 0.4704, 0.8619, 0.7878], ["Al", 0.5778, 0.2248, 0.2953], ["O", 0.1864, 0.5778, 0.2304], ["Al", 0.1425, 0.8549, 0.7795], ["Al", 0.9239, 0.1277, 0.4233], ["O", 0.8348, 0.7565, 0.3454], ["O", 0.6862, 0.9336, 0.8628], ["O", 0.6187, 0.9372, 0.3394], ["O", 0.3223, 0.5335, 0.8446], ["Nd", 0.0111, 0.8663, 0.2892], ["O", 0.3084, 0.9241, 0.4871], ["O", 0.0144, 0.701, 0.6274], ["O", 0.9112, 0.9833, 0.65], ["O", 0.5042, 0.4983, 0.5613], ["Al", 0.6582, 0.1522, 0.4464], ["O", 0.7988, 0.7331, 0.5757], ["H", 0.1518, 0.8344, 0.1926], ["H", 0.7734, 0.8859, 0.2784], ["H", 0.5377, 0.0435, 0.2233], ["H", 0.0208, 0.2191, 0.2119], ["H", 0.9719, 0.9077, 0.9212], ["H", 0.2779, 0.777, 0.9081], ["H", 0.755, 0.9328, 0.8856], ["H", 0.9831, 0.2475, 0.8769]]}, "definitions": "The barrier for holes is the channel's valence edge less the insulator's, and that for electrons is the insulator's conduction edge less the channel's. By our own rule, the glass's valence edge passes over one filled level for every 20 anions, which in oxides usually puts it 0.2 to 0.7 eV under the highest, and with nitrogen can put it further. Its conduction edge passes over up to as many empty levels that are spread over fewer than ten atoms.", "run_times": ["r²SCAN and HSE06 on the channel in our DFT code, 2 runs (3 to 12 atoms): 22 to 28 s each on 16 vCPUs (AMD EPYC, Intel Xeon).", "melt, quench and vibrations of the glass with PET-MAD, 6 runs (115 atoms): 969 to 2,540 s each on 4 vCPUs (AMD EPYC, Intel Xeon).", "r²SCAN relaxation of the glass in our DFT code, 6 runs (115 atoms): 91 to 423 s each on 16 vCPUs (AMD EPYC, Intel Xeon).", "levels of the glass in our DFT code, once with HSE06 and twice with dielectric-dependent PBE0, 6 runs (115 atoms): 174 to 506 s each on 16 vCPUs (AMD EPYC, Intel Xeon).", "melt and quench of the film with PET-MAD, 16 runs (137 atoms): 819 to 2,213 s each on 4 vCPUs (AMD EPYC, Intel Xeon).", "relaxation of the sheet on the film with PET-MAD and D3, 16 runs (173 atoms): 257 to 993 s each on 4 vCPUs (AMD EPYC, Intel Xeon).", "r²SCAN+rVV10 relaxation of the stack in our DFT code, 16 runs (173 atoms): 75 to 126 s each on 16 vCPUs (AMD EPYC, Intel Xeon)."]}